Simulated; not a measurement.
{"formula": "Ba3Ce2ZrAs6", "space_group": "C2/m", "property": "relaxed structure and formation energy", "method": {"name": "r²SCAN+rVV10", "program": "dft", "known_error": "On compounds with a large volume per atom in our tests, it missed measured formation enthalpies by 0.06 eV per atom and volumes by 1.7% on average. Its competing phases and elements may have used any of our builds. Put on one zero, their energies agreed within 0.13 meV per atom in nine of ten, but about one magnetic run in fifty ended in another state."}, "notes": ["A learned potential took the relaxation's first steps, and DFT finished it. No distortion of lower symmetry was looked for, except any that an order of spins or orbitals brings, so the crystal may be unstable against one.", "The hull is built from a list of measured and predicted phases of these elements, in the same method. Most of those were relaxed by a learned potential and then loosely by DFT, which in a few left the potential's cell as it was.", "In our tests the cohesive energies of 22 transition metals missed by 0.4 eV per atom on average, and a compound carries its elements' errors in proportion.", "A label such as Ba1 counts that element's sites, in the structure's order.", "Our list of phases has no other structure of this formula, so none was compared.", "r²SCAN leaves the 4f electron of trivalent Ce at the Fermi level, which can make an insulator a metal. A partly filled 4f shell has several states in r²SCAN, and a calculation can end in one that is up to 0.1 eV per atom above the lowest."], "caution": "Some of these results are doubtful; see the notes after them.", "structure": {"cell": {"a": 7.414, "b": 12.838, "c": 7.799, "beta": 108.48}, "sites": [["Ba", "2a", 0, 0, 0], ["Ba", "4g", 0, 0.3321, 0], ["Ce", "4h", 0, 0.1664, 0.5], ["Zr", "2d", 0, 0.5, 0.5], ["As", "4i", 0.2472, 0, 0.7047], ["As", "8j", 0.2284, 0.3394, 0.7036]], "relaxed_in": "r²SCAN+rVV10", "before_relaxation": {"source": "a calculated one from the Alexandria database", "space_group": "C2/m", "cell": {"a": 7.478, "b": 12.953, "c": 7.846, "beta": 108.53}, "sites": [["Ba", "2a", 0, 0, 0], ["Ba", "4g", 0, 0.3323, 0], ["Ce", "4h", 0, 0.1664, 0.5], ["Zr", "2d", 0, 0.5, 0.5], ["As", "4i", 0.2466, 0, 0.7032], ["As", "8j", 0.2281, 0.3393, 0.7023]]}}, "values": {"formation_energy_eV_per_atom": -1.433, "energy_above_hull_meV_per_atom": 22, "cohesive_energy_eV_per_atom": 4.74, "band_gap_eV": 0.48, "gap_is_direct": false, "least_direct_gap_eV": 0.65, "density_g_per_cm3": 5.82, "volume_Å3_per_atom": 29.33, "magnetic_order": "none", "dimensions_of_bonding": 3, "is_polar": false, "nearest_neighbours_Å": {"Zr–As": 2.82, "Ce–As": 2.93, "Ba–As": 3.27}, "neighbours": {"Ba1": "6 As (4 at 3.27 and 2 at 3.37 Å) [BaAs₆ octahedron, angles 78 to 102°]", "Ba2": "6 As (4 at 3.27 and 2 at 3.36 Å) [BaAs₆ octahedron, angles 78 to 100°]", "Ce": "6 As (2 at 2.93 and 4 at 2.94 Å) [CeAs₆ octahedron, angles 82 to 96°]", "Zr": "6 As at 2.82 Å [ZrAs₆ octahedron, angles 86 to 94°]", "As1": "1 Zr at 2.82 Å, 2 Ce at 2.94 Å and 3 Ba (2 at 3.27 and 1 at 3.37 Å)", "As2": "1 Zr at 2.82 Å, 2 Ce at 2.93 and 2.94 Å and 3 Ba (2 at 3.27 and 1 at 3.36 Å)"}, "lowest_mixture_of_other_formulas": [{"formula": "CeAs", "space_group": "Fm-3m", "share_of_atoms": 0.333, "formation_energy_eV_per_atom": -1.717, "structure_is_from": "the Materials Project"}, {"formula": "BaZrAs2", "space_group": "R-3m", "share_of_atoms": 0.333, "formation_energy_eV_per_atom": -1.345, "structure_is_from": "Alexandria"}, {"formula": "Ba5As4", "space_group": "Cmce", "share_of_atoms": 0.188, "formation_energy_eV_per_atom": -1.375, "structure_is_by_analogy": true}, {"formula": "Ba3As4", "space_group": "Fdd2", "share_of_atoms": 0.146, "formation_energy_eV_per_atom": -1.213, "structure_is_by_analogy": true}], "energy_above_that_mixture_meV_per_atom": 22}, "notes_on_the_results": {"notes": ["With a gap as narrow as this crystal's, r²SCAN+rVV10 can put the wrong valley lowest, as it does in Ge.", "Through its 6 As, each Ba shares edges with 6 Ba, 4 Ce and 2 Zr, and corners with 4 Ce and 2 Zr. Through its 6 As, Ce shares edges with 6 Ba, 3 Ce and 3 Zr, and corners with 6 Ba. Through its 6 As, Zr shares edges with 6 Ba and 6 Ce, and corners with 6 Ba.", "The formation energy is relative to bcc Ba, fcc Ce, ω-Zr (lower in r²SCAN+rVV10 than its usual form) and grey As.", "No moments survive from a start with parallel spins.", "The band gap is indirect, from Γ to the zone-boundary point k = (0, 1, 0). The least direct gap lies at Γ. Here k is in the reciprocal axes of the conventional cell.", "In r²SCAN+rVV10, a gap as narrow as this crystal's is often half the real one, or less.", "Its Ce comes out tetravalent, with no moment, which is doubtful in a compound without N, O, F or Cl: in our tests Ce was trivalent in all 30 such compounds that had a gap and a measured structure, though most of their formulas ask for that. So the real crystal, if it exists, may have moments on Ce, and then a narrower gap or none, whatever the method's usual error."]}, "run_times": {"relaxation_and_ground_state": ["The learned potential PET-MAD, first guess at the structure, which DFT may not use (12 atoms): 9 s on 4 vCPUs (Intel Xeon).", "r²SCAN+rVV10 single point (12 atoms, 3×3×3 k-mesh, spin-polarised): 29 s on 4 vCPUs (Intel Xeon).", "r²SCAN+rVV10 single point, 2 runs (12 atoms): 9 s (5×5×5 k-mesh) and 20 s (192 k-points) on 16 vCPUs (Intel Xeon).", "r²SCAN+rVV10 relaxation (12 atoms, 63 k-points, 4 steps): 6 s on 16 vCPUs (AMD EPYC).", "r²SCAN+rVV10 single point with band energies, 2 runs (12 atoms, 80 k-points): 11 s (bands at 136 k-points) and 18 s (bands at 32 k-points) on 16 vCPUs.", "Together these used 20 vCPU-minutes."]}}